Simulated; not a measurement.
{"formula": "Ca2RhZn6", "space_group": "P-3m1", "property": "relaxed structure and formation energy", "method": {"name": "r²SCAN", "program": "dft", "known_error": "On alloys and other crystals with few anions or none in our tests, it missed measured formation enthalpies by 0.05 eV per atom and volumes by 1.5% on average. Its competing phases and elements may have used any of our builds. Put on one zero, their energies agreed within 0.13 meV per atom in nine of ten, but about one magnetic run in fifty ended in another state."}, "notes": ["A learned potential took the relaxation's first steps, and DFT finished it. No distortion of lower symmetry was looked for, except any that an order of spins or orbitals brings, so the crystal may be unstable against one.", "The hull is built from a list of measured and predicted phases of these elements, in the same method. Most of those were relaxed by a learned potential and then loosely by DFT, which in a few left the potential's cell as it was.", "In our tests the cohesive energies of 22 transition metals missed by 0.4 eV per atom on average, and a compound carries its elements' errors in proportion.", "The states at the Fermi level are averaged over about 0.1 eV.", "The formation energy is relative to fcc Ca, fcc Rh and hcp Zn.", "Our list of phases has no other structure of this formula, so none was compared."], "values": {"formation_energy_eV_per_atom": -0.337, "energy_above_hull_meV_per_atom": 36, "cohesive_energy_eV_per_atom": 2.39, "band_gap_eV": 0.0, "states_at_fermi_level_per_eV_per_atom": 0.37, "unenhanced_sommerfeld_coefficient_mJ_per_K2_per_mol_of_atoms": 0.87, "density_g_per_cm3": 5.95, "volume_Å3_per_atom": 17.85, "magnetic_order": "none", "dimensions_of_bonding": 3, "is_polar": false, "nearest_neighbours_Å": {"Rh–Zn": 2.58, "Ca–Zn": 3.03}, "neighbours": {"Ca": "12 Zn (6 at 3.03, 3 at 3.17 and 3 at 3.49 Å), 3 Rh at 3.34 Å and 3 Ca at 3.62 Å", "Rh": "6 Zn at 2.58 Å and 6 Ca at 3.34 Å [icosahedron]", "Zn": "1 Rh at 2.58 Å, 6 Zn (2 at 2.60, 2 at 2.69 and 2 at 2.92 Å) and 4 Ca (2 at 3.03, 1 at 3.17 and 1 at 3.49 Å)"}, "lowest_mixture_of_other_formulas": [{"formula": "CaZn2", "space_group": "Imma", "share_of_atoms": 0.333, "formation_energy_eV_per_atom": -0.318, "structure_is_from": "the Materials Project"}, {"formula": "CaZn5", "space_group": "P6/mmm", "share_of_atoms": 0.333, "formation_energy_eV_per_atom": -0.263, "structure_is_from": "the Materials Project"}, {"formula": "CaRh2Zn3", "space_group": "P6/mmm", "share_of_atoms": 0.333, "formation_energy_eV_per_atom": -0.538, "structure_is_by_analogy": true}], "energy_above_that_mixture_meV_per_atom": 36}, "structure": {"cell": {"a": 5.609, "c": 5.896}, "sites": [["Ca", "2d", "1/3", "2/3", 0.1379], ["Rh", "1a", 0, 0, 0], ["Zn", "6i", 0.1733, 0.8267, 0.6685]], "relaxed_in": "r²SCAN", "before_relaxation": {"source": "a calculated one from the Alexandria database", "space_group": "P-3m1", "cell": {"a": 5.736, "c": 5.848}, "sites": [["Ca", "2d", "1/3", "2/3", 0.1448], ["Rh", "1a", 0, 0, 0], ["Zn", "6i", 0.1751, 0.8249, 0.6701]]}}, "notes_on_the_results": {"notes": ["The relaxed crystal is itself among the listed phases, one from Alexandria.", "No lower state came from starting with parallel or opposed spins."]}, "run_times": {"relaxation_and_ground_state": ["The learned potential PET-MAD, first guess at the structure, which DFT may not use (9 atoms): 9 s on 4 vCPUs (Intel Xeon).", "r²SCAN single point, 7 runs (9 atoms): from 6 s (243 k-points, light settings) to 17 s (675 k-points) on 4 vCPUs (AMD EPYC), summing to 81 s.", "r²SCAN single point, 3 runs (18 atoms, 144 k-points, spin-polarised, light settings): 9 to 18 s each on 16 vCPUs (AMD EPYC), summing to 45 s.", "r²SCAN relaxation (9 atoms, 336 k-points, 5 steps): 9 s on 16 vCPUs (AMD EPYC).", "r²SCAN single point with band energies (9 atoms, 336 k-points, bands at 189 k-points): 10 s on 16 vCPUs (AMD EPYC).", "Together these used 23 vCPU-minutes."]}}